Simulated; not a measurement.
{"formula": "Si3P4", "space_group": "P-43m", "property": "point defect", "of": {"defect": "O on P's site"}, "method": {"name": "HSE06 supercell at one k-point, with the atoms held where r²SCAN left them after a search in PBEsol, and corrected for its size", "program": "VASP 6.6.1, with our DFT code for the band gap and the permittivities, and pydefect 0.10.1 for the correction"}, "notes": ["Charges from +1 to −1 were calculated, in a supercell of 56 atoms whose images lie 10.2 Å apart. There, at one mean-value k-point, away from Γ, VASP relaxed twelve defect structures with PBEsol, and then, with r²SCAN, the best at each charge that the defect held. A relaxation stops, often at its first step in the second functional, once it is predicted to gain under 4 meV more in the first or 8 meV in the second, and that gain is counted. One that runs out of steps may have up to 50 meV left. The size correction (after Kumagai and Oba) uses a static permittivity of 13.1.", "Only the nearest neighbours are listed, so longer bonds may be left out."], "caution": "Some of these results are doubtful; see the notes after them.", "structure": {"cell": {"a": 5.083}, "sites": [["Si", "3c", 0, 0.5, 0.5], ["P", "4e", 0.2274, 0.2274, 0.2274]], "relaxed_in": "r²SCAN", "starting_structure": "a calculated one from the Alexandria database"}, "values": {"host_band_gap_eV": 1.02, "stable_charges": [1, 0, -1], "transition_levels": [{"charges": "+1/0", "above_valence_band_eV": 0.63, "below_conduction_band_eV": 0.39}, {"charges": "0/-1", "above_valence_band_eV": 0.92, "below_conduction_band_eV": 0.09}]}, "ground_state": {"method": "r²SCAN", "program": "our DFT code", "energy_above_hull_meV_per_atom": 31, "magnetic_order": "none"}, "notes_on_the_results": {"notes": ["VASP then ran HSE06 on three of the defect's structures and on the perfect cell, with the atoms held. Those are the states that were stable in r²SCAN or might become so, and the hybrid hasn't tested any other charge. The valence-band top is the perfect cell's highest level, moved by r²SCAN's step from its k-point to the true top, and the gap of 1.0 eV is HSE06's by our DFT code.", "As the Fermi level rises through the gap, the defect's charge goes from +1 to 0, then −1. (+1/0) lies 0.63 eV above the valence-band top and 0.39 eV below the conduction-band bottom. (0/−1) lies 0.92 eV above the valence-band top and 0.09 eV below the conduction-band bottom.", "Counting from the valence-band top, the study from r²SCAN's energies, in the same gap, has (+1/0) at 0.64 eV; (0/−1) at 0.95 eV.", "At a charge of +1, it has 2 Si at 1.69 Å, where P had 3 Si at 2.27 Å (of which 1 Si is now 3.24 Å away), and lies 0.8 Å off the site. At a charge of 0, with one unpaired electron and 47% of the atoms' spin on one Si, it has 2 Si at 1.68 Å, where P had 3 Si at 2.27 Å (of which 1 Si is now 3.60 Å away), and lies 0.8 Å off the site, and one Si atom has moved 0.9 Å away from the defect's site. At a charge of −1, it has 2 Si at 1.68 Å, where P had 3 Si at 2.27 Å (of which 1 Si is now 3.85 Å away), and lies 0.8 Å off the site, and one Si atom has moved 1.2 Å away from the defect's site.", "The level (0/−1) lies so near the conduction-band bottom that the charge −1 may not be stable.", "The remaining notes are on the crystal's structure and ground state.", "At its size, the gap in r²SCAN is typically 20 to 40% too narrow, by our tests, and can be under half the real one."], "on_the_method": {"known_error": "Twenty donors' levels were 0.13 eV from measured ones on average, but the eight deeper than 0.1 eV were 0.3 off and the worst 1.2."}}, "run_times": {"this_property": ["Our DFT code, r²SCAN single point (7 atoms, 5×5×5 k-mesh): 3 s on 4 vCPUs (Intel Xeon 6975P-C).", "Our DFT code, HSE06 single point with band energies (7 atoms, 108 k-points, bands at 2 k-points): 15 s on 16 vCPUs (AMD EPYC).", "Our DFT code, r²SCAN single point with band energies (7 atoms, 128 k-points, bands at 4 k-points): 4 s on 4 vCPUs (AMD EPYC).", "Our DFT code, r²SCAN DFPT Γ-point phonons, permittivity and Born charges with their ground state (7 atoms, 500 k-points, 14×14×14 k-mesh for the density and further k-points of its own for the field's response): 45 s on 16 vCPUs (AMD EPYC).", "pydefect, finite-size charge corrections, 12 runs: 2 to 3 s each on 4 vCPUs, summing to 27 s.", "Its runs, timed or not, include those on the perfect crystal, and the semilocal search for the defect's structures."]}}